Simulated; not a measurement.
{"material": "YMgCu4", "structure_type": "space group F-43m", "space_group": "F-43m (216)", "method": "Plane-wave PAW DFT, on a perfect, fully ordered crystal. r²SCAN, PBEsol and RPBE each relaxed it at 0 K within its space group, and searched its primitive cell for a lower electronic or magnetic state. Each keeps its own lattice. The main method is r²SCAN, whose lattice and moments any further method takes, with no such search. Spin–orbit coupling is left out unless it's named. The linearised Boltzmann equation was solved with harmonic phonons and their couplings from density-functional perturbation theory. It leaves out thermal expansion, anharmonicity, defects, and scattering by other electrons or by spins. A mean resistivity is that of the mean conductivity. A mean free path is the Fermi surface's ρλ over the resistivity, unless it's weighted by the current.", "lab_check": "This method missed its lab check. At room temperature the main method differed from the measured phonon-limited resistivities of 10 compounds by a factor of 1.6 on average (7 too low). Studies of one compound can differ by 70%. It differed from 16 less certain values, most of which include defects' resistance, by a factor of 1.9 on average (15 too low).", "conventional_cell_by_method": {"r²SCAN": {"a_A": 7.1682}, "PBEsol": {"a_A": 7.1202}, "RPBE": {"a_A": 7.3251}}, "primitive_cell_in_r²SCAN": {"vectors_A": [[0.0, 3.5841, 3.5841], [3.5841, 0.0, 3.5841], [3.5841, 3.5841, 0.0]], "fractional_sites": [["Y", 0.0, 0.0, 0.0], ["Mg", 0.25, 0.25, 0.25], ["Cu", 0.6236, 0.6236, 0.6236], ["Cu", 0.6236, 0.6236, 0.1291], ["Cu", 0.6236, 0.1291, 0.6236], ["Cu", 0.1291, 0.6236, 0.6236]]}, "by_method": {"r²SCAN": {"resistivity_uohm_cm": {"295 K": 13.3, "373 K": 17.2, "673 K": 33.0}, "at_295_K": {"mean_free_path_nm": 9.91, "current_weighted_mean_free_path_nm": 10.7}, "on_the_0_K_Fermi_surface": {"electron_phonon_coupling": 0.254, "transport_coupling": 0.255, "log_mean_phonon_meV": 15.7, "squared_plasma_energy_eV2": 22.0}}, "PBEsol": {"resistivity_uohm_cm": {"295 K": 13.3, "373 K": 17.3, "673 K": 33.7}, "at_295_K": {"mean_free_path_nm": 9.63, "current_weighted_mean_free_path_nm": 10.4}, "on_the_0_K_Fermi_surface": {"electron_phonon_coupling": 0.243, "transport_coupling": 0.244, "log_mean_phonon_meV": 15.9, "squared_plasma_energy_eV2": 21.2}}, "RPBE": {"resistivity_uohm_cm": {"295 K": 13.6, "373 K": 17.7, "673 K": 34.3}, "at_295_K": {"mean_free_path_nm": 9.8, "current_weighted_mean_free_path_nm": 10.6}, "on_the_0_K_Fermi_surface": {"electron_phonon_coupling": 0.249, "transport_coupling": 0.247, "log_mean_phonon_meV": 14.7, "squared_plasma_energy_eV2": 21.0}}, "r²SCAN with spin–orbit coupling": {"resistivity_uohm_cm": {"295 K": 13.3, "373 K": 17.3, "673 K": 33.2}, "at_295_K": {"mean_free_path_nm": 9.89, "current_weighted_mean_free_path_nm": 10.7}, "on_the_0_K_Fermi_surface": {"electron_phonon_coupling": 0.254, "transport_coupling": 0.255, "log_mean_phonon_meV": 15.7, "squared_plasma_energy_eV2": 21.9}}}, "mean_resistivity_at_295_K": {"range_across_methods_as_percent_of_their_mean": 2.5, "over_copper's_in_the_same_functional": {"r²SCAN": 8.02, "PBEsol": 8.2, "RPBE": 7.3, "r²SCAN with spin–orbit coupling": 8.04}}, "convergence_in_r²SCAN_at_295_K": {"meshes": {"electrons": [16, 16, 16], "phonons": [4, 4, 4], "scattering": [16, 16, 16]}, "compared_with": "only a scattering mesh of half the divisions", "largest_change_of_the_resistivity_along_an_axis_percent": 0.1}, "run_times": ["r²SCAN relaxation of the crystal, with a search for lower electronic states, in the DFT code (6 atoms): 103 s on 32 vCPUs (Intel Xeon).", "PBEsol relaxation of the crystal, with a search for lower electronic states, in the DFT code (6 atoms): 22 s on 32 vCPUs (AMD EPYC).", "RPBE relaxation of the crystal, with a search for lower electronic states, in the DFT code (6 atoms): 47 s on 32 vCPUs (Intel Xeon).", "r²SCAN phonons and phonon-limited resistivity, in the DFT code (6 atoms): 1,162 s on 32 vCPUs (Intel Xeon).", "PBEsol phonons and phonon-limited resistivity, in the DFT code, 2 runs (6 atoms): 492 to 826 s each on 32 vCPUs (AMD EPYC 9755, Intel Xeon).", "RPBE phonons and phonon-limited resistivity, in the DFT code, 2 runs (6 atoms): 496 to 552 s each on 32 vCPUs (Intel Xeon).", "r²SCAN with spin–orbit coupling phonons and phonon-limited resistivity, in the DFT code, 2 runs (6 atoms): 6,087 to 10,678 s each on 32 vCPUs (Intel Xeon).", "r²SCAN phonons and phonon-limited resistivity, in the DFT code (6 atoms): 76 s on one H100."]}